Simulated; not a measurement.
{"formula": "KScO2", "space_group": "R-3m", "property": "point defect", "of": {"defect": "Ba on K's site"}, "method": {"name": "r²SCAN supercell at one k-point, searched from several starting structures in PBEsol, corrected for its size, and set against HSE06's band edges", "program": "VASP 6.6.1, with our DFT code for the band edges and the permittivity, and pydefect 0.10.1 for the correction"}, "notes": ["Charges from +1 to −3 were calculated, in a supercell of 64 atoms whose images lie 9.6 Å apart. There, at one mean-value k-point, away from Γ, VASP relaxed 18 defect structures with PBEsol, and then, with r²SCAN, the best at each charge that the defect held. A relaxation stops, often at its first step in the second functional, once it is predicted to gain under 4 meV more in the first or 8 meV in the second, and that gain is counted. One that runs out of steps may have up to 50 meV left. The size correction (after Kumagai and Oba) uses a static permittivity of 8.4 to 19.0 by axis.", "The remaining notes are on the crystal's structure and ground state.", "The gap in r²SCAN is typically 20 to 30% too narrow, by our tests."], "caution": "Some of these results are doubtful; see the notes after them.", "structure": {"cell": {"a": 3.213, "c": 18.314}, "sites": [["K", "3a", 0, 0, 0], ["Sc", "3b", 0, 0, 0.5], ["O", "6c", 0, 0, 0.226]], "relaxed_in": "r²SCAN", "starting_structure": "a calculated one from the Materials Project"}, "values": {"host_band_gap_eV": 5.36, "stable_charges": [1, 0], "further_charges_may_be_stable": true, "transition_levels": [{"charges": "+1/0", "above_valence_band_eV": null, "below_conduction_band_eV": null}], "formation_energy_with_fermi_level_at_valence_band_top_eV": {"+1": -2.71, "0": null}, "formation_energy_with_fermi_level_in_mid_gap_eV": -0.03, "growth_for_these_energies": {"favours_the_defect": "most", "chemical_potentials_from_elements_at_0_K_eV": {"Ba": -1.02, "K": 0.0}, "in_equilibrium_with": ["elemental K", "solid BaSc₂O₄ from the Materials Project"]}}, "ground_state": {"method": "r²SCAN", "program": "our DFT code", "energy_above_hull_meV_per_atom": 0, "magnetic_order": "none"}, "notes_on_the_results": {"notes": ["Aligned by the mean electrostatic potential, HSE06's valence-band top lies 0.71 eV below r²SCAN's, and its conduction-band bottom 0.48 eV above r²SCAN's, whose gap is 4.18 eV with the supercell's settings. Unless it is said below, a deep level stays put while those edges move, so its depth changes by that edge's shift.", "The level (+1/0) isn't settled: at a charge of 0, the search for a trapped electron found only one that has at most a quarter of its orbital on any one atom, and whose depth this method can't give. Such a carrier can still be a small polaron that one atom shares with its neighbours. By r²SCAN or r²SCAN+rVV10, with the self-interaction taken out, most that we examined had over two thirds of their orbital on seven atoms. It isn't known whether the defect can turn negative.", "At a charge of +1, it has 6 O at 2.66 Å and 6 K at 3.32 Å, where K had 6 O at 2.70 Å and 6 K at 3.21 Å.", "At a charge of −1 the extra electrons spread widely from each of the search's usual starting structures that settled in PBEsol, whose conduction band lies too low. So four distorted starting structures were relaxed again at a k-point where that band lies 0.40 eV higher. None gave a settled structure with those electrons localised in the gap. A DX centre isn't ruled out.", "These further numbers aren't settled. A state at a charge of 0 isn't counted, since a carrier might trap itself more deeply. If it is counted, then by r²SCAN's own states, at +1, 0, −1, −2 and −3, (+1/0) lies 0.10 eV below the conduction-band bottom. A carrier in a wide orbital is counted from its band edge there, and moves with it from r²SCAN to HSE06. The energy of an electron in a wide orbital depends on the cell. At its one k-point, the perfect crystal's lowest empty level lies 0.34 eV above the conduction-band bottom. At a charge of 0 the search for a trapped electron found one that is bound by 0.65 eV, but only 23% of it lies on its leading atom. The distortion that traps the electron costs 0.51 eV, so that its light would peak at 4.21 eV.", "These numbers aren't settled, and are only for information. With the Fermi level at the valence-band top, the formation energy came out at 2.60 eV or less at a charge of 0 and 8.08 eV at −1. A bound isn't a run's energy, but that of the next charge with a weakly bound carrier added.", "With the Fermi level at the valence-band top, the formation energy is 13.93 eV at a charge of −2 and 19.99 eV at −3. By these runs those charges are never stable, and in a larger cell the defect may not keep them.", "O₂ is taken as no richer than at 1000 K and 1 bar, and all else is at 0 K. With the Fermi level less than 2.71 eV above the valence-band top its energy is below zero, so it would form until it had pushed the Fermi level back.", "Only the nearest neighbours are listed, so longer bonds may be left out. HSE06 often makes so wide a gap too narrow, by a few tenths of an eV or, in the widest, by over 2 eV, so levels may lie further from one edge or both than is given, and one just inside the true gap may be missed. The edges' error also passes into the formation energies of charged states, and of those with a shallow or localised carrier."], "on_the_method": {"known_error": "Twenty donors' levels were 0.15 eV from measured ones on average, but the seven deeper than 0.1 eV were 0.4 off and the worst 1.4; formation energies were 0.5 eV off for Schottky and Frenkel pairs, nearly all in halides, and a like calculation of neutral oxygen vacancies was 0.8 eV off."}}, "run_times": {"this_property": ["Our DFT code, r²SCAN single point (4 atoms, 196 k-points): 2 s on 4 vCPUs (AMD EPYC).", "Our DFT code, HSE06 single point with band energies (4 atoms, 100 k-points, bands at 4 k-points): 77 s on 16 vCPUs (Intel Xeon).", "Our DFT code, r²SCAN single point with band energies (4 atoms, 432 k-points, bands at 4 k-points): 4 s on 4 vCPUs (AMD EPYC).", "Our DFT code, r²SCAN DFPT Γ-point phonons, permittivity and Born charges with their ground state (4 atoms, 196 k-points, further k-points of its own for the field's response): 13 s on 4 vCPUs (AMD EPYC).", "pydefect, finite-size charge corrections, 27 runs: 2 to 3 s each on 4 vCPUs (AMD EPYC), summing to 61 s.", "Its runs, timed or not, include those on the perfect crystal, and any on an element, but not those behind its hull of competing phases."]}}